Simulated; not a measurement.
{"formula": "Bi3InTa4O16", "space_group": "P1", "property": "electric field gradients and quadrupole couplings", "method": {"name": "r²SCAN", "program": "dft", "known_error": "In our tests on 74 crystals, 83 quadrupole couplings of various elements lay typically 10% from the measured ones, and within 25% four times in five, though small ones can be far off."}, "notes": ["The gradients are for atoms at rest. Vzz is the tensor's principal value of largest size. A coupling is the size of eQVzz/h, for the isotope's tabulated quadrupole moment Q (Stone, IAEA, INDC(NDS)-0833, 2021, and for Bi arXiv:2503.19488). A site's number counts its element's sites in the structure's order. The gradients are calculated with harder PAW data than usual, which can change the gradients at elements other than Bi by about a tenth.", "Spin–orbit coupling is left out, which can move the gradients at and beside Bi, In and Ta. In our tests it moved some heavy elements' by next to nothing, and Bi's in Bi₂Se₃ by over half.", "The remaining notes are on the crystal's structure and ground state.", "With spin–orbit coupling a gap in r²SCAN is usually too narrow, so it needn't be nearer the real one than the gap without."], "caution": "Some of these results are doubtful; see the notes after them.", "values": {"sites": {"Bi1": {"Vzz_1e21_V_per_m2": -28.2, "asymmetry": 0.31, "Vzz_axis": "at 36° to its shortest bond (to O)", "isotope": "209Bi", "quadrupole_coupling_size_MHz": 287, "highest_NQR_line_MHz": 47.5}, "Bi2": {"Vzz_1e21_V_per_m2": -22.5, "asymmetry": 0.68, "Vzz_axis": "at 29° to its shortest bond (to O)", "isotope": "209Bi", "quadrupole_coupling_size_MHz": 230, "highest_NQR_line_MHz": 36.8}, "Bi3": {"Vzz_1e21_V_per_m2": 22.1, "asymmetry": 0.71, "Vzz_axis": "at 87° to its shortest bond (to O)", "isotope": "209Bi", "quadrupole_coupling_size_MHz": 225, "highest_NQR_line_MHz": 36.0}, "In": {"Vzz_1e21_V_per_m2": -8.34, "asymmetry": 0.77, "isotope": "115In", "quadrupole_coupling_size_MHz": 156, "highest_NQR_line_MHz": 24.6}, "Ta1": {"Vzz_1e21_V_per_m2": 11.4, "asymmetry": 0.83, "isotope": "181Ta", "quadrupole_coupling_size_MHz": 876, "highest_NQR_line_MHz": 174}, "Ta2": {"Vzz_1e21_V_per_m2": 13.4, "asymmetry": 0.33, "isotope": "181Ta", "quadrupole_coupling_size_MHz": 1025, "highest_NQR_line_MHz": 217}, "Ta3": {"Vzz_1e21_V_per_m2": 6.76, "asymmetry": 0.29, "isotope": "181Ta", "quadrupole_coupling_size_MHz": 518, "highest_NQR_line_MHz": 110}, "Ta4": {"Vzz_1e21_V_per_m2": 12.1, "asymmetry": 0.05, "isotope": "181Ta", "quadrupole_coupling_size_MHz": 926, "highest_NQR_line_MHz": 198}, "O1": {"Vzz_1e21_V_per_m2": -2.21, "asymmetry": 0.47, "isotope": "17O", "quadrupole_coupling_size_MHz": 1.37, "highest_NQR_line_MHz": 0.395}, "O2": {"Vzz_1e21_V_per_m2": -2.37, "asymmetry": 0.69, "isotope": "17O", "quadrupole_coupling_size_MHz": 1.47, "highest_NQR_line_MHz": 0.408}, "O3": {"Vzz_1e21_V_per_m2": -2.96, "asymmetry": 0.79, "isotope": "17O", "quadrupole_coupling_size_MHz": 1.83, "highest_NQR_line_MHz": 0.502}, "O4": {"Vzz_1e21_V_per_m2": 4.21, "asymmetry": 0.59, "isotope": "17O", "quadrupole_coupling_size_MHz": 2.61, "highest_NQR_line_MHz": 0.738}, "O5": {"Vzz_1e21_V_per_m2": 3.42, "asymmetry": 0.25, "isotope": "17O", "quadrupole_coupling_size_MHz": 2.12, "highest_NQR_line_MHz": 0.627}, "O6": {"Vzz_1e21_V_per_m2": 5.92, "asymmetry": 0.52, "isotope": "17O", "quadrupole_coupling_size_MHz": 3.67, "highest_NQR_line_MHz": 1.05}, "O7": {"Vzz_1e21_V_per_m2": -2.6, "asymmetry": 0.44, "isotope": "17O", "quadrupole_coupling_size_MHz": 1.61, "highest_NQR_line_MHz": 0.466}, "O8": {"Vzz_1e21_V_per_m2": -1.33, "asymmetry": 0.99, "isotope": "17O", "quadrupole_coupling_size_MHz": 0.825, "highest_NQR_line_MHz": 0.219}, "O9": {"Vzz_1e21_V_per_m2": -1.85, "asymmetry": 0.21, "isotope": "17O", "quadrupole_coupling_size_MHz": 1.15, "highest_NQR_line_MHz": 0.341}, "O10": {"Vzz_1e21_V_per_m2": -1.68, "asymmetry": 0.39, "isotope": "17O", "quadrupole_coupling_size_MHz": 1.04, "highest_NQR_line_MHz": 0.304}, "O11": {"Vzz_1e21_V_per_m2": -3.34, "asymmetry": 0.49, "isotope": "17O", "quadrupole_coupling_size_MHz": 2.07, "highest_NQR_line_MHz": 0.596}, "O12": {"Vzz_1e21_V_per_m2": 1.93, "asymmetry": 0.46, "isotope": "17O", "quadrupole_coupling_size_MHz": 1.19, "highest_NQR_line_MHz": 0.345}, "O13": {"Vzz_1e21_V_per_m2": 1.77, "asymmetry": 0.4, "isotope": "17O", "quadrupole_coupling_size_MHz": 1.09, "highest_NQR_line_MHz": 0.319}, "O14": {"Vzz_1e21_V_per_m2": -1.51, "asymmetry": 0.47, "isotope": "17O", "quadrupole_coupling_size_MHz": 0.933, "highest_NQR_line_MHz": 0.269}, "O15": {"Vzz_1e21_V_per_m2": -4.84, "asymmetry": 0.62, "isotope": "17O", "quadrupole_coupling_size_MHz": 3.0, "highest_NQR_line_MHz": 0.845}, "O16": {"Vzz_1e21_V_per_m2": -3.37, "asymmetry": 0.87, "isotope": "17O", "quadrupole_coupling_size_MHz": 2.08, "highest_NQR_line_MHz": 0.563}}}, "structure": {"cell": {"a": 5.472, "b": 7.705, "c": 7.649, "alpha": 101.53, "beta": 92.48, "gamma": 90.76}, "sites": [["Bi", "1a", 0, 0, 0], ["Bi", "1a", 0.0399, 0.4874, 0.9434], ["Bi", "1a", 0.5339, 0.7375, 0.7045], ["In", "1a", 0.5663, 0.2466, 0.6493], ["Ta", "1a", 0.0381, 0.938, 0.5003], ["Ta", "1a", 0.0585, 0.4324, 0.4807], ["Ta", "1a", 0.503, 0.8035, 0.1697], ["Ta", "1a", 0.5316, 0.303, 0.1474], ["O", "1a", 0.1329, 0.675, 0.5012], ["O", "1a", 0.192, 0.8975, 0.2681], ["O", "1a", 0.2404, 0.2465, 0.995], ["O", "1a", 0.2803, 0.8009, 0.9305], ["O", "1a", 0.2771, 0.4327, 0.7117], ["O", "1a", 0.347, 0.0137, 0.6253], ["O", "1a", 0.3628, 0.3231, 0.3829], ["O", "1a", 0.4224, 0.558, 0.1527], ["O", "1a", 0.5867, 0.0624, 0.1553], ["O", "1a", 0.7207, 0.8275, 0.3706], ["O", "1a", 0.7168, 0.2862, 0.9218], ["O", "1a", 0.7372, 0.7479, 0.9792], ["O", "1a", 0.8029, 0.4847, 0.6606], ["O", "1a", 0.8545, 0.4011, 0.2671], ["O", "1a", 0.8653, 0.928, 0.7198], ["O", "1a", 0.9151, 0.1717, 0.5035]], "relaxed_in": "r²SCAN", "starting_structure": "a calculated one from the Materials Project"}, "ground_state": {"method": "r²SCAN", "program": "dft", "energy_above_hull_meV_per_atom": 29, "magnetic_order": "none"}, "notes_on_the_results": {"notes": ["By Löwdin's projections, Bi1's p orbital along the axis of Vzz holds 0.56 electrons, and the two across it 0.49 each on average; Bi2's p orbital along the axis of Vzz holds 0.54 electrons, and the two across it 0.49 each on average; Bi3's p orbital along the axis of Vzz holds 0.48 electrons, and the two across it 0.52 each on average. These counts move charge from anions to cations, so they compare only between sites with like neighbours, and to about 0.03 electron. In our tests an imbalance of under 0.2 electron followed the gradient poorly.", "Where the asymmetry is near 1, Vzz's sign and axis say little.", "The remaining notes are on the crystal's structure and ground state.", "Without spin–orbit coupling, a wide gap in r²SCAN of an oxide of Bi is typically within about 10% of the measured edge of absorption."]}, "run_times": {"this_property": ["r²SCAN single point with electric field gradients (24 atoms, 128 k-points, 800 eV cutoff): 99 s on 16 vCPUs (AMD EPYC).", "r²SCAN single point (24 atoms, 128 k-points): 48 s on 16 vCPUs (AMD EPYC).", "Together these used 39 vCPU-minutes."]}}